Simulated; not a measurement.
{"formula": "Tl2BiNpO6", "space_group": "Fm-3m", "property": "spin–orbit splittings at the band edges", "method": {"name": "r²SCAN with spin–orbit coupling", "program": "dft", "known_error": "In our tests on 11 semiconductors with no atom heavier than tellurium, r²SCAN's split-off energies were typically 5% under the measured ones (in Carrier and Wei, arXiv:cond-mat/0403409), while its gaps are usually too narrow, and its spin splittings have had only one test against measurement (Sakano et al., arXiv:1205.3005)."}, "notes": ["The bands, and so the gap, were made self-consistent with spin–orbit coupling, with no atom moved.", "The crystal has an inversion, which with time reversal keeps every level twofold, so no band's spins are split.", "The remaining notes are on the crystal's structure and ground state.", "Where empty 5f levels set the gap, that in r²SCAN can be far narrower than a hybrid functional's, and we haven't tested it against measurement.", "With spin–orbit coupling a gap in r²SCAN is usually too narrow, so it needn't be nearer the real one than the gap without."], "values": {"r²SCAN_gap_without_the_coupling_eV": 0.51, "r²SCAN_gap_with_the_coupling_eV": 0.36, "valence_top_at": "L", "conduction_bottom_at": "X", "valence_spin_splitting_meV": 0, "valence_spin_splitting_coefficient_α_eV_Å": 0, "conduction_spin_splitting_meV": 0, "conduction_spin_splitting_coefficient_α_eV_Å": 0}, "structure": {"cell": {"a": 8.721}, "sites": [["Tl", "8c", 0.25, 0.25, 0.25], ["Bi", "4a", 0, 0, 0], ["Np", "4b", 0.5, 0.5, 0.5], ["O", "24e", 0.2681, 0, 0]], "relaxed_in": "r²SCAN", "starting_structure": "a calculated one from the Alexandria database"}, "ground_state": {"method": "r²SCAN", "program": "dft", "energy_above_hull_meV_per_atom": 92, "magnetic_order": "none"}, "notes_on_the_results": {"notes": ["Without the coupling, neither edge is a threefold level that lies clear of the other bands, so no split-off energy is given."]}, "run_times": {"this_property": ["r²SCAN+SOC single point with band energies (10 atoms, 5×5×5 k-mesh, with a search for the band edges over many further k-points): 28 s on 16 vCPUs (AMD EPYC)."]}}